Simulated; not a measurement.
{"formula": "Mg3ZnO4", "space_group": "P-43m", "property": "point defect", "of": {"defect": "Co on Mg's site"}, "method": {"name": "HSE06 supercell at one k-point, with the atoms held where r²SCAN left them after a search in PBEsol, and corrected for its size", "program": "VASP 6.6.1, with our DFT code for the band gap and the permittivities, and pydefect 0.10.1 for the correction", "known_error": "Twelve levels of V to Ni in five semiconductors, none an oxide or halide, lay 0.2 eV too near the valence band on average and up to 0.75."}, "notes": ["VASP then ran HSE06 on five of the defect's structures and on the perfect cell, with the atoms held. Those are the states that were stable in r²SCAN or might become so, with any other spin that lay lowest in PBEsol but that neither of the two could hold, and the hybrid hasn't tested any other charge. The valence-band top is the perfect cell's highest level, moved by r²SCAN's step from its k-point to the true top, and the gap of 4.5 eV is HSE06's by our DFT code.", "Where Co has a partly filled d or f shell, its levels are less sure, since its structures and spins come from semilocal functionals, and a hybrid too can misplace such a shell.", "Only the nearest neighbours are listed, so longer bonds may be left out.", "The remaining notes are on the crystal's structure and ground state.", "The gap in r²SCAN is typically 20 to 30% too narrow, by our tests."], "caution": "Some of these results are doubtful; see the notes after them.", "structure": {"cell": {"a": 4.557}, "sites": [["Mg", "3c", 0, 0.5, 0.5], ["Zn", "1a", 0, 0, 0], ["O", "4e", 0.2518, 0.2518, 0.2518]], "relaxed_in": "r²SCAN", "starting_structure": "a calculated one from the Alexandria database"}, "values": {"host_band_gap_eV": 4.45, "stable_charges": [1, 0], "transition_levels": [{"charges": "+1/0", "above_valence_band_eV": 1.72, "below_conduction_band_eV": 2.73}]}, "ground_state": {"method": "r²SCAN", "program": "our DFT code", "energy_above_hull_meV_per_atom": 107, "magnetic_order": "none"}, "notes_on_the_results": {"notes": ["Charges from +3 to −1 were calculated, in a supercell of 72 atoms whose images lie 10.2 Å apart. There, at one mean-value k-point, away from Γ, VASP relaxed 25 defect structures with PBEsol, and then, with r²SCAN, the best at each charge that the defect held. A relaxation stops, often at its first step in the second functional, once it is predicted to gain under 4 meV more in the first or 8 meV in the second, and that gain is counted. One that runs out of steps may have up to 50 meV left. The size correction (after Kumagai and Oba) uses a static permittivity of 6.3.", "As the Fermi level rises through the gap, the defect's charge goes from +1 to 0. (+1/0) lies 1.72 eV above the valence-band top and 2.73 eV below the conduction-band bottom. No negative state was found to be stable in the gap.", "Counting from the valence-band top, the study from r²SCAN's energies, in the same gap, has (+2/+1) at 0.57 eV; (+1/0) at 2.16 eV.", "At a charge of +1, with four unpaired electrons and 80% of the atoms' spin on one Co, it has 4 O at 1.89 Å, where Mg had 4 O at 1.97 Å. At a charge of 0, with three unpaired electrons and 93% of the atoms' spin on one Co, it has 4 O at 1.99 Å, where Mg had 4 O at 1.97 Å.", "In HSE06 some of the charge is in a band at a charge of +3 and −1, so those are left out.", "HSE06 often makes so wide a gap too narrow, by a few tenths of an eV or, in the widest, by over 2 eV, so levels may lie further from one edge or both than is given, and one just inside the true gap may be missed.", "The remaining notes are on the crystal's structure and ground state.", "Another structure of this formula, one from the Materials Project in space group Pm-3m, lies 85 meV per atom below the crystal."]}, "run_times": {"this_property": ["Our DFT code, r²SCAN single point (8 atoms, 5×5×5 k-mesh): 5 s on 4 vCPUs (AMD EPYC).", "Our DFT code, HSE06 single point with band energies (8 atoms, 54 k-points, bands at 1 k-point): 9 s on 16 vCPUs (AMD EPYC).", "Our DFT code, r²SCAN single point with band energies (8 atoms, 256 k-points, bands at 4 k-points): 7 s on 4 vCPUs (AMD EPYC).", "Our DFT code, r²SCAN DFPT Γ-point phonons, permittivity and Born charges with their ground state (8 atoms, 5×5×5 k-mesh, further k-points of its own for the field's response): 24 s on 4 vCPUs (AMD EPYC).", "pydefect, finite-size charge corrections, 31 runs: 2 to 3 s each on 4 vCPUs (AMD EPYC), summing to 72 s.", "Its runs, timed or not, include those on the perfect crystal, and the semilocal search for the defect's structures."]}}